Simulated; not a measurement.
{"formula": "HfNb2Mo8", "space_group": "C2/m", "property": "plasma frequency and Fermi velocity", "method": {"name": "r²SCAN", "program": "The DFT code and BoltzTraP2 26.3.1", "known_error": "In our tests on 28 metals, its plasma frequencies missed the measured ones by 13% in the median and were mostly too high, most of all in the magnets Fe and FeSn, at 1.7 and 2.6 times the measured."}, "notes": ["BoltzTraP2 interpolated the bands from 7192 irreducible k-points. The sums over the Fermi surface are at 300 K, without spin–orbit coupling. The plasma frequency is Drude's, unscreened. All electrons are taken to have one mean free path λ, which isn't calculated. Correlations that make electrons heavier are left out."], "values": {"plasma_frequency_eV": 6.17, "rms_fermi_velocity_1e5_m_per_s": 6.97, "resistivity_times_mean_free_path_1e-16_ohm_m2": 9.57, "lowest_plasma_frequency_eV": 5.32, "highest_plasma_frequency_eV": 6.63, "resistivity_times_mean_free_path_along_best_axis_1e-16_ohm_m2": 8.57, "resistivity_times_mean_free_path_along_worst_axis_1e-16_ohm_m2": 12.4}, "structure": {"cell": {"a": 16.355, "b": 3.195, "c": 7.163, "beta": 105.24}, "sites": [["Hf", "2a", 0, 0, 0], ["Nb", "4i", 0.2724, 0, 0.3576], ["Mo", "4i", 0.0894, 0, 0.4528], ["Mo", "4i", 0.1801, 0, 0.9116], ["Mo", "4i", 0.3608, 0, 0.8155], ["Mo", "4i", 0.453, 0, 0.2819]], "relaxed_in": "r²SCAN", "starting_structure": "a calculated one from the Alexandria database"}, "ground_state": {"method": "r²SCAN", "program": "dft", "energy_above_hull_meV_per_atom": 39, "magnetic_order": "none"}, "notes_on_the_results": {"notes": ["The plasma frequency is 6.63 eV along b, 6.47 at 14° from c and 5.32 at 14° from the normal to the bc plane, with a root mean square of 6.17. On their own k-mesh, these sums have 0.49 states per eV and atom at the Fermi level.", "The resistivity times λ is 8.57 × 10⁻¹⁶ Ω m² along b, 8.59 at 16° from c and 12.4 at 16° from the normal to the bc plane, with a harmonic mean of 9.57."]}, "run_times": {"this_property": ["r²SCAN single point with band energies, 16 runs (11 atoms, 288 k-points): from 9 s (bands at 128 k-points) to 29 s (bands at 1,199 k-points) on 16 vCPUs (AMD EPYC), summing to 5.8 min.", "BoltzTraP2, band interpolation and Boltzmann transport, 4 runs (11 atoms): from 7 s (8 bands, 128 irreducible k-points) to 40 s (9 bands, 2,732 irreducible k-points) on 4 vCPUs (Intel Xeon), summing to 66 s.", "BoltzTraP2, band interpolation and Boltzmann transport (11 atoms, 9 bands, 7,192 irreducible k-points): 2.8 min on 32 vCPUs (Intel Xeon).", "Together these used 3.1 vCPU-hours."]}}